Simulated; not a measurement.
{"formula": "NiRh2Te4", "space_group": "C2/m", "property": "magnetic moments under pressure", "method": {"name": "r²SCAN, from cells of slightly less and more volume with the shape and atoms relaxed, at 0 K", "program": "dft", "known_error": "In our tests of r²SCAN on three strongly magnetic metals, the net moment's fall with pressure was within 12% of the measured one in two of them, but three times too small in YFe₂, and in 29 crystals whose d ln m/d ln V was 1 or more, another meta-GGA found no magnetic order in half, and typically differed by a factor of two in the rest."}, "notes": ["The values leave out spin–orbit coupling.", "The remaining notes are on the crystal's structure and ground state.", "r²SCAN can give a metal moments that are too large, or that the real one lacks, and can choose the wrong order."], "structure": {"cell": {"a": 12.881, "b": 3.994, "c": 6.917, "beta": 121.46}, "sites": [["Ni", "2a", 0, 0, 0], ["Rh", "4i", 0.2571, 0, 0.2691], ["Te", "4i", 0.1229, 0, 0.4561], ["Te", "4i", 0.371, 0, 0.0323]], "relaxed_in": "r²SCAN", "starting_structure": "a calculated one from the Alexandria database"}, "values": {"log_moment_slope_with_log_volume": 5.32, "hydrostatic_bulk_modulus_GPa": 75.0}, "ground_state": {"method": "r²SCAN", "program": "dft", "energy_above_hull_meV_per_atom": 55, "magnetic_order": "antiferromagnetic"}, "notes_on_the_results": {"notes": ["With 2% less and more volume (steps of 0.02 in ln V), and the shape and atoms relaxed, in the same magnetic order, the pressure changes by +1.59 and −1.41 GPa, which is a bulk modulus of 75.0 GPa. Each 1% of volume changes a by 0.47%, b by 0.19% and c by 0.29%, and the angles too.", "The integral of the spin density's size, which is 0.12 μB per atom, changes by −11.17% when squeezed and by +10.12% when stretched, so d ln m/d ln V is 5.32.", "The remaining notes are on the crystal's structure and ground state.", "The crystal lies 55 meV per atom above another structure of this formula, one built by analogy with a form of NiRh₂S₄, in space group Fd-3m."]}, "run_times": {"this_property": ["r²SCAN relaxation in a fixed cell, 7 runs (14 atoms, 320 k-points, spin-polarised): from 25 s (3 steps) to 2.7 min (5 steps) on 16 vCPUs, summing to 8.2 min."]}}